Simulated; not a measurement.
{"material": "amorphous In₄₈Mg₂₄Ga₂₀Zn₈ oxide", "family": "amorphous oxide semiconductors", "design": {"base": "In", "second": "Zn", "second_percent": 8, "third": "Ga", "third_percent": 20, "fourth": "Mg", "fourth_percent": 24}, "nominal_atomic_percent": {"Ga": 8.55, "In": 20.51, "Mg": 10.26, "O": 57.26, "Zn": 3.42}, "method": "The learned potential PET-MAD-S 1.6 cooled 6 melts of about 100 atoms (starting temperature 3100 to 3900 K) at 69 to 260 K/ps, with its pressure corrected to DFT's, to 45% of their starting temperature, and then to 300 K in a few ps. r²SCAN+rVV10 then relaxed each glass's atoms and volume at 0 K. Springs kept the hot anions from pairing. So fast a quench leaves more disorder than a real glass has, and the composition may really crystallise or unmix. VASP then calculated the cells in r²SCAN+rVV10 at one k-point, without spin. A cell counts as relaxed if no force is over 0.15 eV/Å. A learned potential proposes how the ions follow a strain or a field, and directions in which it slides are pinned. That can leave one cell's modulus a fifth too high. The moduli are Voigt's averages, an upper bound. Neighbours are counted within 1.32 times the cation's usual distance to its three nearest anions, and their means are over the cations. The mean bond length averages each kind of bond's median. The formation energy is from the elements' crystals and molecules, whose runs had their own cutoff and k-meshes, with no correction. The electrons' responses are plain r²SCAN's. ε∞ is from our DFT code, by perturbation theory on a 3×3×3 mesh, with the cells as VASP had relaxed them. The ions' part of κ is VASP's, with Born charges from a finite field at one k-point. The spectrum is VASP's, of independent electrons on a 3×3×3 mesh, with the empty bands raised by HSE06's shift. Tauc's line is fitted where α is 30,000 to 200,000 per cm, and no gap is given where it ends well below the cells' lowest transitions. The index is at 633 nm, from our DFT code's ε∞, with that spectrum's dispersion.", "check_against_measurements": {"summary": "Against measurements on dense films and bulk glasses of oxides and oxynitrides, this method's mean error, and its root-mean-square error in a change, were: density 1% low and 5% (45 cases); Young's modulus 18% low and 21% (29 cases); index 1% high and 3% (34 cases); dielectric constant κ 3% low and 37% (76 cases); Tauc gap 13% low and 23% (31 cases, and 1 with no value). Over amorphous materials of all sorts, they were 1% high and 2% for 50 bond lengths, and 1% high and 13% for 53 coordination numbers. No formation energy or thermal conductivity was compared. Those cases had ε∞ from VASP's finite field at one k-point, so the index and κ with our DFT code's ε∞ haven't been compared with measurements.", "properties": {"density": {"bar": "met", "least_change_taken_as_resolved": "12%"}, "Young's modulus": {"bar": "missed, with an error in a change of 21% (23% among films), against a bar of 11% and 64% for predicting no change", "least_change_taken_as_resolved": "26%"}, "refractive index": {"bar": "missed, with an error in a change of 4.1% among films, against a bar of 3.5% and 19% for predicting no change", "least_change_taken_as_resolved": "7%"}, "dielectric constant κ": {"bar": "missed, with an error in a change of 37% (45% among films), against a bar of 15% and 90% for predicting no change", "least_change_taken_as_resolved": "57%"}, "mean bond length": {"bar": "missed, with an error in a change of 2.7% among films, against a bar of 2% and 22% for predicting no change", "least_change_taken_as_resolved": "4%"}, "mean coordination number": {"bar": "missed, with an error in a change of 13% (15% among films), against a bar of 10% and 69% for predicting no change", "least_change_taken_as_resolved": "17%"}}}, "density_g_per_cm3": {"mean": 5.769, "standard_error": 0.038, "cells": 6}, "youngs_modulus_gpa": {"mean": 112.749, "standard_error": 1.114, "cells": 5}, "refractive_index": {"mean": 2.044, "standard_error": 0.015, "cells": 4}, "static_dielectric_constant": {"mean": 14.412, "standard_error": 0.922, "cells": 4}, "mean_coordination": {"mean": 5.02, "standard_error": 0.025, "cells": 6}, "mean_bond_length_angstrom": {"mean": 2.065, "standard_error": 0.002, "cells": 6}, "formation_energy_ev_per_atom": {"mean": -2.038, "standard_error": 0.004, "cells": 6}, "reuss_lower_bound_on_youngs_modulus_gpa": 103.523, "neighbours": {"Ga": {"O": {"number": 4.49, "median_distance_angstrom": 1.891}}, "In": {"O": {"number": 5.48, "median_distance_angstrom": 2.151}}, "Mg": {"O": {"number": 4.852, "median_distance_angstrom": 2.034}}, "O": {"Ga": {"number": 0.668, "median_distance_angstrom": 1.891}, "In": {"number": 1.965, "median_distance_angstrom": 2.151}, "Mg": {"number": 0.863, "median_distance_angstrom": 2.034}, "Zn": {"number": 0.251, "median_distance_angstrom": 1.969}}, "Zn": {"O": {"number": 4.095, "median_distance_angstrom": 1.969}}}, "notes_on_the_results": {"remarks": ["1 of the 6 melts showed Bragg peaks at first, and ended amorphous only when cooled again, faster.", "Cell 3 gave no elastic constants. They came out unstable, which this method's noise can cause.", "HSE06's highest filled and lowest empty levels at Γ, which may be a defect's, lie 2.75, 2.80, 2.34, 2.66 eV apart in the cells. It puts the six levels on each side of the gap 1.11 eV further apart, on average, than r²SCAN does.", "No Tauc gap is given, since the fitted line ends below the cells' lowest transitions.", "The cells' own indices are 2.037, 2.003, 2.071, 2.061, and those cells' mean density is 5.778 g/cm³."]}, "run_times": ["r²SCAN response to a field in our DFT code, 4 runs (98 to 103 atoms): 25 to 27 s each on one H100."]}